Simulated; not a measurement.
{"material": "amorphous SiO₂/largely crystalline HfO₂ with an oxide layer of 50% Lu and 50% Pm", "family": "dipole layers between amorphous silica and largely crystalline hafnia", "design": {"dopant": "Lu", "codopant": "Pm", "share": 50}, "added_cations_1e14_per_cm2": {"Lu": 3.63, "Pm": 3.63}, "method": "Learned potentials made this structure. NEP89 quenched the two films, and PET-MAD relaxed them, and then, with every mass set to 25 u, melted the middle of the stack at 5000 K, held it at 3200 K for 4.5 ps, cooled it to 1400 K in 9 ps and then to 100 K, and relaxed it. r²SCAN in our DFT code at 500 eV (PAW, Γ point, dipole correction) then relaxed it for up to 12 steps, towards 0.12 eV/Å. Atoms tagged 0 stayed where the potentials put them, and those tagged 2 moved as one body. The undoped stacks' and crystalline oxides' values were calculated beforehand in our DFT code, with the same PAW files. A threshold shift is the vacuum step of a blank, which is the same stack with a layer of HfO₂, less this stack's. The learned potential is poor for open 4f shells, so it melted La in place of Pm, and only the DFT relaxation tells the two apart. There Pm is trivalent, with its 4f electrons held in the core, so their levels are left out of the gap.", "check_against_measurements": "This method missed its check: for six elements, differences between mean shifts were 0.32 V off, where 0.25 was allowed and predicting no change gives 0.44. That supports a large change's direction, and not its size. The other quantities are unchecked. No measured shift was compared for Lu. No measured shift was compared for Pm.", "limits": "There is no silicon channel, gate metal or fixed charge, and the layer was put at the interface by hand. The potentials have no explicit long-range electrostatics. PET-MAD's energies favour large dipoles more than r²SCAN's do, so it probably exaggerates differences between layers. The slab's free faces can set its gap. The melt's height is fixed by an assumed volume for each oxide, which the added thickness mostly repeats.", "note": "This is one small glass. Its step scatters from glass to glass by 0.6 to 1.2 V, depending on the layer, so only the mean of many is a prediction. A state's shares are as our DFT code divides it among the atoms, and another division would give other shares.", "caution": "Some of these results are doubtful; see the notes after them.", "zero_of_the_shifts": "The blank only adds HfO₂ to HfO₂, which should shift nothing, yet its vacuum step lies 0.26 ± 0.05 V from that of the stack with no layer, for an unknown cause. So the zero of these shifts is unsure by about that much, and those from the blank were mostly more negative than the measured ones.", "threshold_shift_of_all_cells_V": {"mean": -0.48, "standard_error": 0.073, "cells": 127, "mean_from_the_stack_with_no_layer": -0.215}, "r2SCAN": {"vacuum_step_hafnia_less_silica_eV": -1.232, "slab_gap_eV": 4.409, "highest_filled_state_shares": {"O": 0.94, "Si": 0.0, "Hf": 0.03, "Lu": 0.02, "Pm": 0.01}, "lowest_empty_state_shares": {"O": 0.37, "Si": 0.01, "Hf": 0.59, "Lu": 0.03, "Pm": 0.0}, "threshold_shift_V": 0.205, "largest_force_left_eV_per_angstrom": 0.674, "dopants": {"Lu": {"effective_coordination_number": 5.07, "oxygen_bond_angstrom": 2.199, "share_of_its_oxygens_on_Si": 0.56, "share_of_its_oxygens_on_Hf": 0.56}, "Pm": {"effective_coordination_number": 5.42, "oxygen_bond_angstrom": 2.371, "share_of_its_oxygens_on_Si": 0.6, "share_of_its_oxygens_on_Hf": 0.35}}, "Si_O_Si_bridges": 38, "oxygens_on_one_Si": 20, "O_O_bonds": 0}, "structure_from_the_learned_potentials": {"cell_angstrom": [10.5, 10.5, 29.0], "elements": "O Si O Si O O O O O O Si O Si O O O O Si O Si O O O Si O O Si O O O O Si Si Si O O Si O Si O O O O O O O Si Si Si O Si O Si Si O Si O O O O Si O Si Si O O O O O O Si O O Hf O O O O O O O Hf O O Hf O O Hf Hf Hf Hf O O O O O Hf O O O O O Hf O Hf Hf Hf O Hf O Hf Hf O O O Hf O Hf Hf O O O O Hf O O O O O O Hf O O Hf O O Hf O O Hf Hf O O O O O Lu O Lu Lu O Lu Pm O O O O O Pm O Pm O O Pm", "tags": "10001100010110110101101110011001111100011100111000100111100001000000010011211212221112221112221121211221212112211211211221221222211222112112221111111111111111111111", "positions_angstrom": [[2.405, 5.714, 10.63], [8.499, 0.38, 6.376], [6.005, 5.307, 7.968], [9.253, 5.872, 6.911], [5.62, 2.162, 11.631], [6.961, 3.544, 9.807], [2.183, 1.842, 8.157], [8.112, 10.235, 7.819], [0.698, 2.908, 6.236], [6.346, 8.98, 9.375], [9.8, 2.844, 7.083], [10.166, 5.705, 10.294], [1.004, 2.053, 9.29], [5.594, 0.103, 7.35], [3.906, 0.809, 13.101], [6.862, 9.746, 17.961], [1.512, 9.627, 7.825], [6.166, 7.686, 10.32], [10.091, 1.973, 8.42], [9.127, 6.88, 9.806], [4.465, 4.291, 9.828], [7.318, 10.379, 5.364], [6.755, 0.989, 9.662], [4.031, 5.641, 10.656], [5.939, 8.027, 11.948], [7.854, 5.862, 6.078], [1.434, 7.113, 6.062], [1.354, 5.334, 20.171], [2.639, 8.48, 9.789], [1.994, 0.681, 5.796], [9.397, 4.352, 7.45], [1.229, 7.502, 14.503], [8.158, 9.456, 18.916], [0.978, 4.922, 10.879], [5.203, 3.006, 14.039], [4.853, 6.839, 9.914], [5.011, 2.874, 6.161], [5.503, 6.865, 5.861], [4.252, 7.87, 5.868], [7.551, 6.777, 10.328], [4.545, 4.992, 15.845], [1.136, 1.016, 10.513], [9.069, 6.907, 8.174], [4.816, 9.271, 5.153], [9.619, 8.2, 10.586], [4.33, 7.623, 14.206], [5.306, 1.626, 13.116], [2.5, 8.381, 8.217], [2.096, 2.129, 6.552], [8.59, 2.023, 6.354], [5.324, 6.923, 13.108], [5.71, 4.23, 5.58], [5.738, 3.947, 8.844], [4.111, 3.606, 15.053], [1.844, 0.662, 14.752], [6.985, 2.191, 10.726], [0.843, 4.575, 12.444], [1.685, 7.072, 7.681], [0.053, 6.23, 5.943], [9.991, 10.393, 6.07], [1.025, 9.971, 6.295], [4.545, 5.764, 12.22], [6.66, 10.376, 8.531], [6.28, 5.552, 6.367], [3.852, 8.416, 7.335], [5.303, 1.534, 5.279], [3.381, 3.003, 6.127], [5.571, 2.79, 7.706], [1.128, 8.597, 5.467], [4.568, 10.198, 16.266], [5.718, 0.02, 5.726], [2.946, 6.941, 5.376], [0.973, 2.49, 19.767], [4.837, 4.102, 17.931], [6.425, 9.175, 22.028], [8.206, 1.56, 15.748], [2.964, 8.169, 18.058], [6.422, 3.928, 22.029], [8.207, 5.448, 20.23], [8.175, 3.602, 23.84], [8.174, 8.853, 23.84], [4.672, 5.042, 22.322], [10.177, 7.047, 14.34], [2.006, 0.502, 17.81], [9.912, 1.132, 19.739], [9.923, 9.176, 22.024], [1.181, 1.16, 23.787], [8.173, 10.291, 22.314], [4.787, 9.248, 18.115], [1.299, 4.057, 18.569], [3.058, 6.746, 19.722], [9.926, 1.201, 21.833], [4.675, 1.16, 23.787], [2.921, 3.929, 22.03], [10.38, 2.622, 13.965], [10.306, 7.556, 17.858], [4.675, 10.29, 22.315], [4.7, 5.217, 20.043], [1.172, 3.6, 23.847], [4.027, 2.649, 16.4], [1.253, 7.793, 19.917], [6.424, 6.452, 21.838], [2.923, 7.706, 23.419], [2.944, 5.56, 17.938], [2.923, 2.453, 23.414], [2.19, 1.782, 16.263], [9.924, 2.455, 23.415], [4.926, 7.801, 19.656], [3.436, 6.836, 16.277], [1.169, 8.853, 23.841], [1.174, 5.04, 22.322], [1.033, 8.986, 18.323], [4.291, 0.024, 19.64], [2.926, 1.206, 21.827], [6.37, 2.955, 17.55], [6.485, 6.418, 19.752], [4.669, 3.6, 23.843], [9.964, 6.468, 19.576], [2.737, 1.262, 19.682], [9.927, 3.925, 22.028], [8.166, 1.163, 23.784], [1.133, 10.418, 20.12], [1.18, 6.412, 23.791], [1.172, 10.292, 22.314], [8.084, 7.873, 19.326], [2.928, 6.456, 21.835], [2.922, 9.18, 22.032], [9.923, 6.452, 21.837], [8.175, 6.412, 23.793], [5.184, 7.618, 16.814], [8.244, 3.102, 16.951], [6.422, 1.202, 21.828], [4.675, 8.849, 23.84], [6.424, 7.704, 23.419], [6.363, 5.523, 17.988], [10.075, 4.948, 18.335], [9.924, 7.708, 23.416], [9.085, 2.357, 18.536], [3.318, 2.999, 18.848], [6.422, 2.454, 23.412], [8.176, 5.042, 22.32], [4.674, 6.409, 23.797], [2.611, 3.428, 14.489], [9.619, 10.017, 18.331], [1.146, 3.497, 10.069], [0.982, 3.303, 16.669], [0.261, 4.587, 14.706], [6.68, 6.432, 13.837], [3.346, 9.658, 14.429], [8.752, 1.369, 13.538], [1.954, 6.067, 14.936], [6.724, 0.015, 15.812], [1.646, 2.196, 12.693], [1.947, 8.354, 15.776], [7.677, 8.809, 15.141], [6.5, 0.716, 13.742], [9.67, 10.116, 12.866], [8.19, 10.447, 20.209], [8.482, 8.262, 13.015], [1.781, 8.395, 13.253], [7.371, 6.658, 16.034], [8.775, 4.639, 15.756], [8.253, 2.124, 11.665], [1.042, 9.262, 11.142]]}, "structure_after_r2SCAN": {"cell_angstrom": [10.5, 10.5, 29.0], "elements": "O Si O Si O O O O O O Si O Si O O O O Si O Si O O O Si O O Si O O O O Si Si Si O O Si O Si O O O O O O O Si Si Si O Si O Si Si O Si O O O O Si O Si Si O O O O O O Si O O Hf O O O O O O O Hf O O Hf O O Hf Hf Hf Hf O O O O O Hf O O O O O Hf O Hf Hf Hf O Hf O Hf Hf O O O Hf O Hf Hf O O O O Hf O O O O O O Hf O O Hf O O Hf O O Hf Hf O O O O O Lu O Lu Lu O Lu Pm O O O O O Pm O Pm O O Pm", "tags": "10001100010110110101101110011001111100011100111000100111100001000000010011211212221112221112221121211221212112211211211221221222211222112112221111111111111111111111", "positions_angstrom": [[2.403, 5.638, 10.657], [8.499, 0.38, 6.376], [6.005, 5.307, 7.968], [9.253, 5.872, 6.911], [5.863, 2.302, 11.574], [7.051, 3.6, 9.7], [2.183, 1.842, 8.157], [8.112, 10.235, 7.819], [0.698, 2.908, 6.236], [6.324, 8.973, 9.343], [9.8, 2.844, 7.083], [10.158, 5.68, 10.21], [0.996, 2.01, 9.243], [5.594, 0.103, 7.35], [4.215, 0.49, 12.629], [6.778, 9.676, 17.509], [1.512, 9.627, 7.825], [6.126, 7.644, 10.223], [10.091, 1.973, 8.42], [9.074, 6.843, 9.795], [4.447, 4.232, 9.801], [7.318, 10.379, 5.364], [6.832, 0.993, 9.651], [4.029, 5.595, 10.607], [5.914, 8.005, 11.85], [7.854, 5.862, 6.078], [1.434, 7.113, 6.062], [1.292, 5.204, 19.581], [2.579, 8.471, 9.792], [1.994, 0.681, 5.796], [9.397, 4.352, 7.45], [1.092, 7.501, 14.19], [8.134, 9.253, 18.277], [0.941, 4.883, 10.792], [5.484, 2.392, 14.125], [4.788, 6.818, 9.843], [5.011, 2.874, 6.161], [5.503, 6.865, 5.861], [4.252, 7.87, 5.868], [7.482, 6.707, 10.238], [4.62, 4.639, 15.494], [1.138, 0.938, 10.424], [9.069, 6.907, 8.174], [4.816, 9.271, 5.153], [9.518, 8.156, 10.607], [4.358, 7.401, 14.033], [5.572, 1.319, 12.831], [2.5, 8.381, 8.217], [2.096, 2.129, 6.552], [8.59, 2.023, 6.354], [5.462, 6.806, 12.969], [5.71, 4.23, 5.58], [5.738, 3.947, 8.844], [4.211, 3.228, 14.729], [1.989, 0.524, 13.946], [7.182, 2.26, 10.611], [0.709, 4.416, 12.308], [1.685, 7.072, 7.681], [0.053, 6.23, 5.943], [9.991, 10.393, 6.07], [1.025, 9.971, 6.295], [4.7, 5.629, 12.115], [6.66, 10.376, 8.531], [6.28, 5.552, 6.367], [3.852, 8.416, 7.335], [5.303, 1.534, 5.279], [3.381, 3.003, 6.127], [5.571, 2.79, 7.706], [1.128, 8.597, 5.467], [4.626, 9.854, 15.767], [5.718, 0.02, 5.726], [2.946, 6.941, 5.376], [0.919, 2.273, 19.178], [4.817, 3.734, 17.536], [6.398, 8.954, 21.379], [8.167, 1.787, 15.37], [2.995, 7.925, 17.34], [6.395, 3.707, 21.38], [8.153, 5.307, 19.626], [8.148, 3.381, 23.191], [8.147, 8.632, 23.192], [4.645, 4.821, 21.674], [10.04, 7.077, 13.951], [1.686, 0.449, 17.08], [9.911, 0.904, 19.095], [9.896, 8.955, 21.376], [1.154, 0.939, 23.139], [8.146, 10.07, 21.666], [4.82, 8.973, 17.602], [1.354, 3.864, 18.085], [2.946, 6.626, 19.107], [9.899, 0.98, 21.184], [4.648, 0.939, 23.138], [2.894, 3.708, 21.381], [10.784, 2.374, 14.034], [10.073, 7.249, 17.046], [4.648, 10.069, 21.666], [4.796, 4.922, 19.371], [1.145, 3.379, 23.199], [3.652, 2.36, 16.017], [1.148, 7.598, 19.021], [6.397, 6.231, 21.189], [2.896, 7.485, 22.77], [2.973, 5.318, 17.475], [2.896, 2.232, 22.766], [1.756, 1.71, 15.496], [9.897, 2.234, 22.767], [4.807, 7.558, 19.216], [3.656, 6.496, 15.841], [1.142, 8.632, 23.193], [1.146, 4.819, 21.673], [0.889, 8.708, 17.321], [4.207, -0.236, 19.033], [2.899, 0.985, 21.178], [6.148, 2.402, 17.067], [6.406, 6.164, 19.046], [4.642, 3.379, 23.194], [9.899, 6.25, 18.933], [2.645, 0.98, 19.016], [9.9, 3.704, 21.38], [8.14, 0.942, 23.136], [1.107, 10.203, 19.51], [1.153, 6.191, 23.142], [1.145, 10.071, 21.665], [7.991, 7.641, 18.527], [2.901, 6.235, 21.186], [2.895, 8.959, 21.384], [9.896, 6.231, 21.189], [8.148, 6.191, 23.144], [5.436, 7.121, 16.681], [8.025, 3.279, 16.737], [6.395, 0.981, 21.18], [4.648, 8.628, 23.192], [6.398, 7.483, 22.771], [6.762, 4.901, 17.411], [9.999, 4.652, 17.854], [9.897, 7.487, 22.768], [8.907, 2.175, 18.075], [3.291, 2.804, 18.5], [6.395, 2.234, 22.764], [8.148, 4.821, 21.671], [4.647, 6.188, 23.148], [2.92, 3.366, 13.801], [9.568, 9.783, 17.634], [1.178, 3.452, 10.006], [1.104, 3.512, 16.139], [0.21, 4.587, 14.454], [6.845, 6.492, 13.705], [3.427, 9.505, 13.972], [8.955, 1.416, 13.357], [1.857, 6.117, 14.732], [6.734, 0.2, 15.538], [1.79, 2.207, 12.294], [1.548, 8.534, 15.396], [7.807, 8.914, 15.042], [6.834, 0.353, 13.254], [9.769, 10.122, 12.697], [8.239, 10.161, 19.604], [8.296, 8.492, 12.892], [1.829, 8.209, 12.92], [7.816, 6.69, 15.81], [8.76, 4.621, 15.346], [8.516, 2.203, 11.463], [0.903, 9.239, 11.077]]}, "notes_on_the_results": {"known_limit": "Where our DFT code holds a lanthanide's 4f shell in the core, it uses pslibrary's PAW files with an added f projector. That projector was set by agreement with VASP, so a repeat in VASP isn't wholly independent. "}, "run_times": ["melt and quench of 2 cells with the learned potential PET-MAD, 64 runs (164 atoms): 2,799 to 5,466 s each on 4 vCPUs (AMD EPYC, Intel Xeon).", "r²SCAN relaxation in our DFT code, 128 runs (164 atoms): 192 to 1,588 s each on 16 vCPUs (AMD EPYC, Intel Xeon).", "HSE06 single point in our DFT code, 4 runs (164 atoms): 889 to 1,066 s each on 16 vCPUs (Intel Xeon)."]}